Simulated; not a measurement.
{"formula": "Sc4CoTe", "space_group": "P2_1/m", "property": "altermagnetism and spin splitting", "method": {"name": "r²SCAN", "program": "dft", "known_error": "Its classing of a given order agreed with a second analysis for all 137 antiferromagnets in our tests, so it is as sure as the calculated order and structure."}, "notes": ["The values leave out spin–orbit coupling."], "caution": "The crystal's structure or ground state is in some doubt; see the notes after the results.", "values": {"is_altermagnet": false, "largest_spin_moment_within_a_sphere_μB": 0.3}, "structure": {"cell": {"a": 5.546, "b": 6.063, "c": 8.085, "beta": 109.8}, "sites": [["Sc", "2e", 0.1594, 0.25, 0.0958], ["Sc", "2e", 0.7105, 0.25, 0.6199], ["Sc", "4f", 0.3095, 0.5007, 0.8077], ["Co", "2e", 0.6991, 0.25, 0.9257], ["Te", "2e", 0.1496, 0.25, 0.4582]], "relaxed_in": "r²SCAN", "starting_structure": "a calculated one from the Alexandria database"}, "ground_state": {"method": "r²SCAN", "program": "dft", "energy_above_hull_meV_per_atom": 61, "magnetic_order": "antiferromagnetic", "kind_of_order_is_decided_in_this_method": false}, "notes_on_the_results": {"notes": ["In the calculated order, spins are opposed in all of the Co–Co pairs at 4.16 Å and in all at 4.36 Å. The real crystal's pattern can be another.", "It isn't an altermagnet, since an inversion takes one spin's atoms to the other's, which makes the two spins' bands the same at every k-point. None of the orders that were searched is one.", "The remaining notes are on the crystal's structure and ground state.", "The magnetic order is undecided, since the lowest states are too close to rank with confidence. Only some starts reach its moments, and DFT often gives such a metal moments that the real one lacks, so this one's may not be real."]}}